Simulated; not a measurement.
{"formula": "Ac2ZnRhO6", "space_group": "P2_1/c", "property": "band gap", "method": {"name": "HSE06, without phonons or spin–orbit coupling", "program": "dft", "known_error": "In our one test on a magnet of a 4d or 5d metal HSE06's gap was about 2 eV wider than the measured one, and in 44 magnetic insulators of 3d metals it missed by 0.7 eV on average."}, "notes": ["Whether the gap is direct is judged in the zone of the magnetic cell, which is twice as large as the crystal's primitive cell and folds its bands.", "Spin–orbit coupling, which is left out, may change this gap.", "An atomic sphere holds only a third to three quarters of a 4d or 5d ion's spin.", "The remaining notes are on the crystal's structure and ground state.", "The magnetic orders were compared without spin–orbit coupling, which is strong on Rh, and can change which is lowest.", "r²SCAN can choose the wrong magnetic order, or give one to a crystal that really has none."], "caution": "Some of these results are doubtful; see the notes after them.", "structure": {"cell": {"a": 5.682, "b": 5.62, "c": 9.913, "beta": 125.01}, "sites": [["Zn", "2a", 0, 0, 0], ["Rh", "2d", 0.5, 0, 0.5], ["Ac", "4e", 0.2521, 0.0242, 0.7494], ["O", "4e", 0.1904, 0.0048, 0.2515], ["O", "4e", 0.263, 0.7178, 0.0331], ["O", "4e", 0.3169, 0.2269, 0.034]], "relaxed_in": "r²SCAN", "starting_structure": "a guess, made by putting other elements into another crystal's structure, and relaxing or resizing it with learned potentials"}, "values": {"band_gap_eV": 1.58, "gap_type": "direct", "least_direct_gap_eV": 1.58, "band_gap_with_spin_orbit_eV": null, "sizes_of_the_largest_moments_within_atomic_spheres_μB": {"Rh": 0.58}}, "ground_state": {"method": "r²SCAN", "program": "dft", "energy_above_hull_meV_per_atom": 0, "band_gap_eV": 0.2, "band_gap_with_spin_orbit_eV": 0.17, "magnetic_order": "antiferromagnetic", "kind_of_order_is_decided_in_this_method": false}, "notes_on_the_results": {"notes": ["HSE06 can hold up moments and open a false gap in a compound of a 4d or 5d metal that is really a metal, as many ruthenates and molybdates are.", "HSE06 with spin–orbit coupling isn't set up here for magnets. The change that the coupling makes in r²SCAN would leave a gap of 1.55 eV, but what it does to this partly filled shell there needn't hold in HSE06.", "The remaining notes are on the crystal's structure and ground state.", "The magnetic order is undecided, since the lowest states are too close to rank with confidence.", "The ground state's band edges weren't searched for again with spin–orbit coupling, so its gap with that may be too wide."]}, "run_times": {"this_property": ["HSE06 single point with band energies, 2 runs (40 atoms, 12 k-points, spin-polarised): 1.8 min (bands at 1 k-point) and 4.0 min (bands at 6 k-points) on 32 vCPUs (Intel Xeon)."]}}